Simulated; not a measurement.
{"series": "Permittivity and gap: perovskite CaTiO₃ with 4 M for Ti in 8 formula units, with its cations in a quasi-random order, stress-free", "what_changes": "M", "about": "These values are gathered from the members' own records, and the series may have further members that aren't given here. A pair of members is compared in the methods that have both. The methods disagree on it if two put it in opposite orders, each by more than any stated margin, and it's otherwise too close to tell if one is within that margin. Signs are counted likewise. A percentage is null where the mean size is within the margin. Agreement between methods doesn't show that they're right.", "quantities": [{"quantity": "1000 over the mean static permittivity", "methods_and_checks": ["DFT in VASP at 0 K, in small ordered cells, from structures that the learned potential PET-MAD proposed. Each functional has its own relaxations. A ferroelectric cell's permittivity is that of one frozen domain. So a dopant or strain that makes it more polar can lower it here, and yet raise it at room temperature, by bringing the Curie point nearer. No such permittivity has a check against measurements. Of the checks against measurements that bear on such cells, r²SCAN+rVV10 passed 2 and missed 3, as the members' records say. It missed the check of changes with doping and alloying. A doped cell is one arrangement in one shape of cell, either of which can decide the sign of a change. Undoped CaTiO₃'s permittivity in r²SCAN+rVV10 is about 290 to 590 along its axes, against a measured 170 at room temperature (quoted by Železný and others)."], "members": [{"member": "Hf", "note": "As the cell repeats, its added Hf atoms form an endless network of sites under 4 Å apart. By formal charges, its ions' shifts give a polarisation in µC/cm² of 7.4 in r²SCAN+rVV10, 8 in PBEsol and 6.7 in the LDA. Its own record lists a doubt.", "r²SCAN+rVV10": 23.2, "PBEsol": 21.3, "LDA": 21.5}, {"member": "Sn", "note": "As the cell repeats, its added Sn atoms form an endless network of sites under 4 Å apart. By formal charges, its ions' shifts give a polarisation in µC/cm² of 5.7 in r²SCAN+rVV10, 6.2 in PBEsol and 4.8 in the LDA. Its own record lists a doubt.", "r²SCAN+rVV10": 26.8, "PBEsol": 26.9, "LDA": 24.7}, {"member": "Zr", "note": "As the cell repeats, its added Zr atoms form an endless network of sites under 4 Å apart. By formal charges, its ions' shifts give a polarisation in µC/cm² of 8.3 in r²SCAN+rVV10, 8.8 in PBEsol and 7.5 in the LDA. Its own record lists a doubt.", "r²SCAN+rVV10": 19.1, "PBEsol": 16.5, "LDA": 18.6}], "agreement": {"margin": 0.4, "all methods": {"on_each_member's_sign": {"agree": 3, "disagree": 0}, "on_each_pair's_order": {"agree": 3, "disagree": 0}}, "PBEsol against r²SCAN+rVV10": {"on_each_member's_sign": {"agree": 3, "disagree": 0}, "on_each_pair's_order": {"agree": 3, "disagree": 0}, "mean_difference": -1.47, "mean_absolute_difference_as_percent_of_the_mean_size": 6.7, "mean_absolute_difference_in_changes_between_members_as_percent_of_their_mean_size": 35.1}, "LDA against r²SCAN+rVV10": {"on_each_member's_sign": {"agree": 3, "disagree": 0}, "on_each_pair's_order": {"agree": 3, "disagree": 0}, "mean_difference": -1.43, "mean_absolute_difference_as_percent_of_the_mean_size": 6.2, "mean_absolute_difference_in_changes_between_members_as_percent_of_their_mean_size": 20.8}}}, {"quantity": "the permittivity between fields of ±1 MV/cm along the most polarisable axis", "methods_and_checks": ["DFT in VASP at 0 K, in small ordered cells, from structures that the learned potential PET-MAD proposed. Each functional has its own relaxations. Of the checks against measurements that bear on such cells, r²SCAN+rVV10 passed none and missed 1, as the members' records say. A doped cell is one arrangement in one shape of cell, either of which can decide the sign of a change."], "members": [{"member": "Hf", "note": "As the cell repeats, its added Hf atoms form an endless network of sites under 4 Å apart. Its own record lists a doubt.", "r²SCAN+rVV10": 49.8, "PBEsol": 56.6, "LDA": 56.5}, {"member": "Sn", "note": "As the cell repeats, its added Sn atoms form an endless network of sites under 4 Å apart. Its own record lists a doubt.", "r²SCAN+rVV10": 65.8, "PBEsol": 73.7, "LDA": 57.9}, {"member": "Zr", "note": "As the cell repeats, its added Zr atoms form an endless network of sites under 4 Å apart. Its own record lists a doubt.", "r²SCAN+rVV10": 63.9, "PBEsol": 75.4, "LDA": 68.4}], "agreement": {"margin": 1.9, "all methods": {"on_each_member's_sign": {"agree": 3, "disagree": 0}, "on_each_pair's_order": {"agree": 1, "disagree": 0, "too_close_to_tell": 2}}, "PBEsol against r²SCAN+rVV10": {"on_each_member's_sign": {"agree": 3, "disagree": 0}, "on_each_pair's_order": {"agree": 2, "disagree": 0, "too_close_to_tell": 1}, "mean_difference": 8.73, "mean_absolute_difference_as_percent_of_the_mean_size": 14.6, "mean_absolute_difference_in_changes_between_members_as_percent_of_their_mean_size": 29.4}, "LDA against r²SCAN+rVV10": {"on_each_member's_sign": {"agree": 3, "disagree": 0}, "on_each_pair's_order": {"agree": 1, "disagree": 0, "too_close_to_tell": 2}, "mean_difference": 1.1, "mean_absolute_difference_as_percent_of_the_mean_size": 10.6, "mean_absolute_difference_in_changes_between_members_as_percent_of_their_mean_size": 91.3}}}, {"quantity": "the gap, in eV", "methods_and_checks": ["DFT in VASP at 0 K, in small ordered cells, from structures that the learned potential PET-MAD proposed. Each functional has its own relaxations, but for the hybrids and any G₀W₀, which are on the r²SCAN+rVV10 structures. Of the checks against measurements that bear on such cells, HSE06 passed 1 and missed none, as the members' records say. A doped cell is one arrangement in one shape of cell, either of which can decide the sign of a change."], "members": [{"member": "Hf", "note": "As the cell repeats, its added Hf atoms form an endless network of sites under 4 Å apart. Its own record lists a doubt.", "r²SCAN+rVV10": 3.36, "PBEsol": 2.98, "LDA": 2.86, "HSE06": 4.55, "dielectric-dependent hybrid": 4.8}, {"member": "Sn", "note": "As the cell repeats, its added Sn atoms form an endless network of sites under 4 Å apart. Its own record lists a doubt.", "r²SCAN+rVV10": 3.51, "PBEsol": 3.16, "LDA": 3.13, "HSE06": 4.74, "dielectric-dependent hybrid": 5.03}, {"member": "Zr", "note": "As the cell repeats, its added Zr atoms form an endless network of sites under 4 Å apart. Its own record lists a doubt.", "r²SCAN+rVV10": 3.42, "PBEsol": 3.02, "LDA": 2.92, "HSE06": 4.61, "dielectric-dependent hybrid": 4.82}], "agreement": {"margin": 0.02, "all methods": {"on_each_member's_sign": {"agree": 3, "disagree": 0}, "on_each_pair's_order": {"agree": 2, "disagree": 0, "too_close_to_tell": 1}}, "PBEsol against r²SCAN+rVV10": {"on_each_member's_sign": {"agree": 3, "disagree": 0}, "on_each_pair's_order": {"agree": 3, "disagree": 0}, "mean_difference": -0.377, "mean_absolute_difference_as_percent_of_the_mean_size": 11.0, "mean_absolute_difference_in_changes_between_members_as_percent_of_their_mean_size": 33.3}, "LDA against r²SCAN+rVV10": {"on_each_member's_sign": {"agree": 3, "disagree": 0}, "on_each_pair's_order": {"agree": 3, "disagree": 0}, "mean_difference": -0.46, "mean_absolute_difference_as_percent_of_the_mean_size": 13.4, "mean_absolute_difference_in_changes_between_members_as_percent_of_their_mean_size": 80.0}, "HSE06 against r²SCAN+rVV10": {"on_each_member's_sign": {"agree": 3, "disagree": 0}, "on_each_pair's_order": {"agree": 3, "disagree": 0}, "mean_difference": 1.2, "mean_absolute_difference_as_percent_of_the_mean_size": 35.1, "mean_absolute_difference_in_changes_between_members_as_percent_of_their_mean_size": 26.7}, "dielectric-dependent hybrid against r²SCAN+rVV10": {"on_each_member's_sign": {"agree": 3, "disagree": 0}, "on_each_pair's_order": {"agree": 2, "disagree": 0, "too_close_to_tell": 1}, "mean_difference": 1.45, "mean_absolute_difference_as_percent_of_the_mean_size": 42.4, "mean_absolute_difference_in_changes_between_members_as_percent_of_their_mean_size": 80.0}}}]}